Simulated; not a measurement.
{"formula": "AlN", "space_group": "P6_3mc", "property": "point defect", "of": {"defect": "As on Al's site"}, "method": {"name": "HSE06 supercell at one k-point, with the atoms relaxed from where r²SCAN left them after a search in PBEsol, and corrected for its size, with r²SCAN's changes of energy in a larger supercell of 156 atoms", "program": "VASP 6.6.1, with our DFT code for the band gap and the permittivities, and pydefect 0.10.1 for the correction", "known_error": "This sort of defect wasn't checked systematically, but donors' levels deeper than 0.1 eV were 0.3 eV from measured ones on average, and anion vacancies' 0.5 eV; those tests had no larger supercell and no relaxation in the hybrid. This method failed a later check on impurities of many sorts, though it would have passed without the cases in Ge. It missed 11 of 52 measured levels, and we allowed at most a fifth. With each missed one put at a band edge, it was off by 17% of the gap on average, and a guess of mid-gap by 24%. That leaves out 54 more, which it hadn't settled or hadn't been run for. Of the 33 in hosts other than Ge it missed 2, and was off by 9%, against that guess's 24%."}, "notes": ["Charges from +2 to −4 were calculated, in a supercell of 64 atoms whose images lie 9.6 Å apart. There, at one mean-value k-point, away from Γ, VASP relaxed 27 defect structures with PBEsol, and then, with r²SCAN, the best at each charge that the defect held. A relaxation stops, often at its first step in the second functional, once it is predicted to gain under 4 meV more in the first or 8 meV in the second, and that gain is counted. One that runs out of steps may have up to 50 meV left. The size correction (after Kumagai and Oba) uses a static permittivity of 7.7 to 9.1 by axis.", "Only the nearest neighbours are listed, so longer bonds may be left out.", "The remaining notes are on the crystal's structure and ground state.", "The gap in r²SCAN is typically 20 to 30% too narrow, by our tests."], "caution": "Some of these results are doubtful; see the notes after them.", "structure": {"cell": {"a": 3.107, "c": 4.979}, "sites": [["Al", "2b", "1/3", "2/3", 0], ["N", "2b", "1/3", "2/3", 0.3816]], "relaxed_in": "r²SCAN", "starting_structure": "a measured one from the Crystallography Open Database"}, "values": {"host_band_gap_eV": 5.6, "stable_charges": [2, 0, -2, -4], "further_charges_may_be_stable": true, "transition_levels": [{"charges": "+2/0", "above_valence_band_eV": 3.26, "below_conduction_band_eV": 2.34}, {"charges": "0/-2", "above_valence_band_eV": 4.57, "below_conduction_band_eV": 1.03}, {"charges": "-2/-4", "above_valence_band_eV": 5.56, "below_conduction_band_eV": 0.04}]}, "ground_state": {"method": "r²SCAN", "program": "our DFT code", "energy_above_hull_meV_per_atom": 0, "magnetic_order": "none"}, "notes_on_the_results": {"notes": ["VASP then relaxed the perfect cell and seven of the defect's structures in HSE06, on the same lattice. The perfect cell's atoms hardly moved. The valence-band top is the perfect cell's highest level, moved by r²SCAN's step from its k-point to the true top, and the gap of 5.6 eV is HSE06's by our DFT code.", "With r²SCAN, VASP also relaxed the states that are stable or nearly so in a larger supercell, of 156 atoms whose images lie 12.3 Å apart, and corrected them likewise. That changed their energies by −0.06 eV at +2, −0.05 eV at +1, +0.12 eV at 0, +0.07 eV at −1, +0.10 eV at −2, +0.15 eV at −3 and +0.23 eV at −4. HSE06 wasn't run in that cell, and its energies at those charges are given the same changes.", "As the Fermi level rises through the gap, the defect's charge goes from +2 to 0, then −2, then −4. (+2/0) lies 3.26 eV above the valence-band top and 2.34 eV below the conduction-band bottom. It takes more than one electron at once (negative U), and there the charge +1 lies 0.30 eV higher. (0/−2) lies 4.57 eV above the valence-band top and 1.03 eV below the conduction-band bottom. It takes more than one electron at once, but there the charge −1 lies 0.06 eV higher, so near that a negative U isn't shown. (−2/−4) lies 5.56 eV above the valence-band top and 0.04 eV below the conduction-band bottom. It takes more than one electron at once, but there the charge −3 lies 0.06 eV higher, so near that a negative U isn't shown.", "Counting from the valence-band top, the study from r²SCAN's energies, in the same gap, has (+2/0) at 3.29 eV; (0/−1) at 4.64 eV; (−1/−2) at 4.66 eV.", "At a charge of +2, it has 4 N at 1.81 Å, where Al had 4 N at 1.89 Å. At a charge of 0, it has 3 N at 1.91 Å, where Al had 4 N at 1.89 Å (of which 1 N is now 2.71 Å away), and one N atom has moved 0.8 Å away from the defect's site. At a charge of −2, it has 2 N at 2.00 Å, where Al had 4 N at 1.89 Å (of which 2 N are now 2.50 to 2.86 Å away), and lies 0.5 Å off the site, and one N atom has moved 0.8 Å away from the defect's site. At a charge of −4, it has 2 N at 2.07 to 2.37 Å and 1 Al at 2.39 Å, where Al had 4 N at 1.89 Å (of which 2 N are now 2.88 Å away), and lies 0.7 Å off the site, and one N atom has moved 0.8 Å away from the defect's site.", "The defect's own relaxation in HSE06 gained 0.01 eV at +2, 0.01 eV at +1, 0.02 eV at 0, 0.01 eV at −1, 0.01 eV at −2, 0.02 eV at −3 and 0.00 eV at −4.", "The following capture's numbers are only for information, and aren't settled, since one of its two states isn't counted as stable. At a charge of 0 the defect can capture a hole from the valence-band top, which frees 2.97 eV. The atoms then move, by 4.0 amu^½ Å in mass-weighted distance, and give 1.33 eV to phonons, so the emission peaks at 1.64 eV. Of that relaxation, 0.27 eV is the correction for the cell's size, mostly for the ions' polarisation beyond it. The motion and its forces are only those within the cell. By the forces that set off that motion, the phonons' mean energy is 59 meV, and so the Huang–Rhys factor is 23. That makes the band 0.66 eV wide at half its height in the cold, and 0.73 eV at 300 K. The two states' parabolas cross 0.50 eV up, which is the classical barrier to capture without light. Any error in HSE06's gap passes into these energies. This capture is at the level (+1/0), 2.97 eV above the valence-band top and 2.63 eV below the conduction-band bottom. That isn't among the levels above, since the state at a charge of +1 misses being stable by 0.30 eV where it comes nearest. In that state, with one unpaired electron and 91% of the atoms' spin on one As and four N, it has 4 N at 1.96 Å, where Al had 4 N at 1.89 Å.", "That near the conduction-band bottom, and at so high a charge, (−2/−4) may not lie in the gap at all, given the error of the correction for the cell's size.", "HSE06 often makes so wide a gap too narrow, by a few tenths of an eV or, in the widest, by over 2 eV, so levels may lie further from one edge or both than is given, and one just inside the true gap may be missed.", "The functionals r²SCAN, HSE06 and DD-RSH-CAM agree that this defect can turn positive (a donor level) or negative (an acceptor level), but not on its charges: in r²SCAN it is stable at a charge of +2, 0, −1 and −2; in HSE06 and DD-RSH-CAM at +2, 0, −2 and −4. A level counts here however deep it is, and needn't dope the crystal. Further charges may be stable in HSE06 and DD-RSH-CAM. Of the levels that can be compared, (+2/0) differs most: r²SCAN, HSE06 and DD-RSH-CAM put it 59%, 58% and 62% of the way up their gaps, and differ by 4% of the gap. These results aren't independent: each hybrid starts from r²SCAN's structures and spins and tries no other charge, and r²SCAN takes HSE06's band edges.", "Across a series of dopants on Al's site in this crystal, r²SCAN, HSE06 and DD-RSH-CAM mostly agree on the trend of the levels that all three give as values. Among 11 dopants, 52 pairs of those levels have the same charges and lie at least 5% of the gap apart in some functional, and all three put 49 of these pairs in the same order. That leaves out any level that one of them doesn't settle, on which they may agree less. On whether a dopant can turn positive, negative, both or neither anywhere in the gap, they agree for 10 of the 13 whose stable charges all three give.", "The remaining notes are on the crystal's structure and ground state.", "Only estimates put some other structures of this formula higher, so one may still be lower. They rest partly on a stored DFT result in our DFT code's r²SCAN, and partly on structures that a learned potential relaxed, and DFT didn't."]}, "run_times": {"this_property": ["Our DFT code, r²SCAN single point (4 atoms, 320 k-points): 4 s on 4 vCPUs (AMD EPYC).", "Our DFT code, HSE06 single point (4 atoms, 144 k-points): 3 s on 16 vCPUs (AMD EPYC).", "Our DFT code, r²SCAN single point with band energies (4 atoms, 600 k-points, bands at 4 k-points): 4 s on 4 vCPUs (AMD EPYC).", "Our DFT code, r²SCAN DFPT Γ-point phonons, permittivity and Born charges with their ground state (4 atoms, 320 k-points, further k-points of its own for the field's response): 8 s on 4 vCPUs (Intel Xeon).", "pydefect, finite-size charge corrections, 42 runs: 1 to 3 s each on 4 vCPUs, summing to 81 s.", "Its runs, timed or not, include those on the perfect crystal, and the semilocal search for the defect's structures."]}}